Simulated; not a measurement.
{"reaction": "Ir(MeCp)(C4H6) → Ir(C4H6) + MeCp", "what": "Loss of MeCp from (butadiene)(methylcyclopentadienyl)iridium as a radical, in the gas", "ligands": {"MeCp": "methylcyclopentadienyl", "C4H6": "butadiene"}, "about": "Each species is calculated as one uncharged molecule in vacuum, in its lowest form found, whatever its form in a real solid, liquid or vapour. Molecules are chosen to fill series, and some have never been made.", "series": ["Loss of MeCp from M(MeCp)(C4H6) as a radical, in the gas", "Loss of X from Ir(C4H6)X as a radical, in the gas", "Loss of MeCp from Ir(MeCp)Z (Z neutral) as a radical, in the gas"], "method": {"program": "The DFT code, in Gaussian basis sets, with all electrons and scalar relativity (X2C).", "structures": "Shapes, conformers and spins were searched with the learned potential OrbMol-v2. The lowest few of each spin were then relaxed in PBE0-D3(BJ), which also gave the harmonic vibrations. That used x2c-TZVPPall on C and H, and the energies' basis on other atoms.", "energies": "Single points on those structures, each with a search for lower electronic states, in x2c-TZVPPall (quadruple zeta from K on) with added diffuse functions, and with no counterpoise correction. Open shells are unrestricted, and so is a singlet where that lowers it. Each species has the spin that is lowest in ωB97M-V, which is the main method. ωB97M(2) is a double hybrid. Its second-order term can fail badly for a partly filled d shell, above all in the first row.", "CCSD(T)": "On restricted Hartree–Fock orbitals, in x2c-TZVPPall, plus MP2's change on going to x2c-QZVPPall with added diffuse functions. Hf to Hg instead have cc-pwCVTZ-PP and cc-pwCVQZ-PP, with core potentials. The valence is correlated, with any shells just under it, and the rest is frozen. It isn't extrapolated to a complete basis.", "thermal_terms": "An ideal gas at 1 bar, of rigid rotors with PBE0-D3(BJ)'s unscaled harmonic vibrations. The entropy of modes under about 100 cm⁻¹ is damped by Grimme's formula. Only one conformer counts, so entropies and free energies of floppy molecules are rough. All the methods share these terms, and the spin–orbit shift.", "charges_and_bond_orders": "Intrinsic charges and spin populations come from the DFT code's own form of intrinsic atomic orbitals, and bond orders are Wiberg–Mayer indices in similar orbitals.", "spin_orbit_coupling": "Its shift is that of self-consistent two-component PBE0, in a triple-zeta basis with spin–orbit core potentials on heavy atoms. A light degenerate radical has its first-order lowering instead, and a free F, Cl or Br atom has its hydride's shift plus that lowering (an atom's from the DFT code's built-in PBE atom)."}, "check_against_measurements": "This reaction counts as unchecked, as the check had too few cases like it. On 30 measured transition metals' bond enthalpies (nearly all to F, Cl or methyl, and none of them to Zr or Hf), ωB97M-V is off by a mean of 18 kJ/mol (4.8%), and passes the marks that were set beforehand.", "check_of_the_search": "Of 139 random reactions that were searched again, with 2.5 times the effort and other random starts, 0 of 263 species and 2 of 32 saddles came out over 4 kJ/mol lower. The largest fall in a barrier was 41 kJ/mol (13%). The reaction enthalpies moved by a mean of 0.1 kJ/mol (0.04%). That leaves out 1 whose repeat hadn't ended.", "products_less_reactants": {"enthalpy_at_298_K_kJ_per_mol": {"ωB97M-V": 527.3, "PBE0-D3(BJ)": 515.0, "r²SCAN-D4": 490.4, "ωB97M(2)": 560.8, "CCSD(T)": 528.8}, "agreement": "The 5 values agree on its sign. They span 70 kJ/mol, or 13% of ωB97M-V's.", "its_parts_kJ_per_mol": {"ωB97M-V electronic energy": 551.3, "spin–orbit shift": -9.4, "PBE0-D3(BJ) zero-point energy": -18.5, "heating to 298 K": 3.8}, "PBE0-D3(BJ)_entropy_at_298_K_J_per_mol_K": 221, "ωB97M-V_Gibbs_energy_at_1_bar_kJ_per_mol": {"298 K": 461, "500 K": 416, "700 K": 372}, "D3(BJ)_dispersion's_part_of_PBE0's_value_kJ_per_mol": 21.2}, "the_broken_bond_in_PBE0-D3(BJ)": {"ligand": "MeCp", "binds": "by 5 of its 5 possible donor atoms", "distances_Å": {"Ir–C": [2.174, 2.179, 2.193, 2.24, 2.242]}, "sum_of_those_bonds'_orders": 1.41, "ligand's_intrinsic_charge_e": -0.34, "ligand's_Bader_charge_e": -0.22, "electronic_energy_to_part_the_unrelaxed_fragments_kJ_per_mol": 584, "their_relaxation_afterwards_kJ_per_mol": {"the rest": -23, "the ligand": -21}}, "ceilings_on_the_rate": {"method": "A rough ceiling, as no path was searched: the equilibrium constant, times the rate at which the two products would rejoin if every collision of hard spheres 5 Å across did so, and at most kT/h. A barrier to rejoining, a change of spin or the need to line up makes the real rate lower, perhaps by powers of ten. It's the forward rate alone, in the high-pressure limit, so a small molecule at a reactor's pressure can be far slower, and a surface far faster. The rates aren't checked against measurements, and an error of 10 kJ/mol changes one 8-fold at 300 °C. The methods share their entropies, whose error can be tenfold too, and isn't in the spread.", "200 °C": {"log10_of_the_rate_per_s": {"ωB97M-V": -36.9, "PBE0-D3(BJ)": -35.6, "r²SCAN-D4": -32.9, "ωB97M(2)": -40.6, "CCSD(T)": -37.1}, "spread_across_methods_in_powers_of_ten": 7.8, "in_ωB97M-V": {"set_by": "the products' parting", "ΔH_kJ_per_mol": 527, "log10_of_the_prefactor_of_exp(−ΔH/RT)_per_s": 21.2}}, "300 °C": {"log10_of_the_rate_per_s": {"ωB97M-V": -26.8, "PBE0-D3(BJ)": -25.7, "r²SCAN-D4": -23.4, "ωB97M(2)": -29.9, "CCSD(T)": -26.9}, "spread_across_methods_in_powers_of_ten": 6.4, "in_ωB97M-V": {"set_by": "the products' parting", "ΔH_kJ_per_mol": 526, "log10_of_the_prefactor_of_exp(−ΔH/RT)_per_s": 21.1}}, "400 °C": {"log10_of_the_rate_per_s": {"ωB97M-V": -19.7, "PBE0-D3(BJ)": -18.7, "r²SCAN-D4": -16.8, "ωB97M(2)": -22.3, "CCSD(T)": -19.8}, "spread_across_methods_in_powers_of_ten": 5.5, "in_ωB97M-V": {"set_by": "the products' parting", "ΔH_kJ_per_mol": 525, "log10_of_the_prefactor_of_exp(−ΔH/RT)_per_s": 21.0}}}, "species": [{"species": "Ir(MeCp)(C4H6)", "name": "(butadiene)(methylcyclopentadienyl)iridium", "formula": "C10H13Ir", "spin": "singlet", "spins_tried": ["singlet", "triplet"], "starts_relaxed": {"by the learned potential": 54, "by DFT, until clearly higher": 5}, "in_PBE0-D3(BJ)": {"bonds_to_the_centre": [{"ligand": "MeCp", "count": 1, "binds": "by 5 of its 5 possible donor atoms", "distances_Å": {"Ir–C": [2.174, 2.179, 2.193, 2.24, 2.242]}, "sum_of_those_bonds'_orders": 1.41, "ligand's_intrinsic_charge_e": -0.34}, {"ligand": "C4H6", "count": 1, "binds": "by 4 of its 4 possible donor atoms", "distances_Å": {"Ir–C": [2.108, 2.109, 2.117, 2.12]}, "sum_of_those_bonds'_orders": 2.0, "ligand's_intrinsic_charge_e": -0.44}], "angles_degrees": {"C4H6–Ir–MeCp": [174]}, "centre's_charge_e": {"intrinsic": 0.78, "Bader": 0.56}, "dipole_moment_D": 1.49, "highest_filled_level_eV": -5.66, "orbital_gap_eV": 5.49, "zero_point_energy_kJ_per_mol": 528.4, "entropy_at_298_K_J_per_mol_K": 424, "strongest_harmonic_infrared_bands_[cm⁻¹,km/mol]": [[847, 24], [3050, 31], [3116, 70], [3198, 20], [3207, 20]], "atoms_Å": "Ir 0.000 0.000 0.000; C -0.428 -1.651 1.348; C -1.666 -1.179 0.802; C -2.631 -1.981 0.000; C -1.853 0.163 1.249; C -0.738 0.535 2.048; C 0.150 -0.576 2.096; H -0.025 -2.645 1.237; H -3.333 -2.503 0.656; H -3.209 -1.345 -0.671; H -2.112 -2.727 -0.603; H -2.701 0.786 1.010; H -0.584 1.491 2.523; H 1.091 -0.610 2.623; C 1.994 0.345 -0.631; C 1.158 1.453 -0.999; C 0.021 1.117 -1.788; C -0.117 -0.280 -2.095; H 2.331 -0.352 -1.391; H 2.738 0.536 0.135; H 1.281 2.454 -0.605; H -0.739 1.857 -2.008; H 0.725 -0.827 -2.507; H -1.073 -0.592 -2.504"}}, {"species": "Ir(C4H6)", "name": "(butadiene)iridium", "formula": "C4H6Ir", "spin": "doublet", "⟨S²⟩_in_ωB97M-V": 0.764, "spins_tried": ["doublet", "quartet"], "starts_relaxed": {"by the learned potential": 46, "by DFT, until clearly higher": 5}, "in_PBE0-D3(BJ)": {"bonds_to_the_centre": [{"ligand": "C4H6", "count": 1, "binds": "by 4 of its 4 possible donor atoms", "distances_Å": {"Ir–C": [2.019, 2.019, 2.185, 2.185]}, "sum_of_those_bonds'_orders": 2.6, "ligand's_intrinsic_charge_e": -0.18}], "centre's_charge_e": {"intrinsic": 0.18, "Bader": 0.1}, "centre's_intrinsic_spin_population": 0.85, "dipole_moment_D": 1.82, "highest_filled_level_eV": -4.63, "orbital_gap_eV": 2.61, "zero_point_energy_kJ_per_mol": 228.9, "entropy_at_298_K_J_per_mol_K": 324, "strongest_harmonic_infrared_bands_[cm⁻¹,km/mol]": [[337, 24], [565, 24], [1036, 39], [1079, 25], [3084, 23]], "atoms_Å": "Ir 0.000 0.000 0.000; C -1.922 -0.379 0.489; C -1.262 -0.199 1.773; C -0.087 -0.921 1.979; C 0.352 -1.778 0.888; H -2.653 0.381 0.222; H -2.233 -1.375 0.176; H -1.511 0.619 2.440; H 0.566 -0.656 2.803; H -0.309 -2.559 0.516; H 1.389 -2.107 0.933"}}, {"species": "MeCp", "name": "methylcyclopentadienyl radical", "formula": "C6H7", "smiles": "CC1=CC=C[CH]1", "spin": "doublet", "⟨S²⟩_in_ωB97M-V": 0.765}], "run_times": ["search over shapes, conformers and spins, with the learned potential OrbMol-v2, 3 runs (11 to 24 atoms): 31 to 240 s each on 4 vCPUs (AMD EPYC).", "PBE0-D3(BJ) relaxations and vibrations, in the DFT code (24 atoms): 679 s on 16 vCPUs (AMD EPYC).", "single points in four functionals, with PBE0's charges and bond orders, in the DFT code (24 atoms): 177 s on 16 vCPUs (AMD EPYC).", "PBE0-D3(BJ) relaxations and vibrations, in the DFT code, 2 runs (11 to 13 atoms): 57 to 837 s each on 4 vCPUs (AMD EPYC).", "single points in four functionals, with PBE0's charges and bond orders, in the DFT code, 2 runs (11 to 13 atoms): 67 to 296 s each on 4 vCPUs (AMD EPYC).", "PBE0 single points without and with spin–orbit coupling, in the DFT code (24 atoms): 20 s on 8 vCPUs (AMD EPYC).", "CCSD(T) in a triple-zeta basis, and MP2 in a quadruple-zeta one, in the DFT code (24 atoms): 43 s on one H100.", "PBE0 single points without and with spin–orbit coupling, in the DFT code, 2 runs (11 to 13 atoms): 19 to 63 s each on 4 vCPUs (AMD EPYC).", "CCSD(T) in a triple-zeta basis, and MP2 in a quadruple-zeta one, in the DFT code, 2 runs (11 to 13 atoms): 118 to 374 s each on 16 vCPUs (AMD EPYC).", "PBE0-D3(BJ) single points of the two unrelaxed fragments, in the DFT code (11 atoms): 15 s on 8 vCPUs (AMD EPYC)."]}